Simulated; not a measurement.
{"formula": "CaAg2HfF8", "space_group": "Pmmm", "property": "refractive index and optical absorption", "method": {"name": "r²SCAN by independent particles, moved to HSE06's gap, without excitons, local fields, phonons or spin–orbit coupling", "program": "our DFT code", "known_error": "In our tests on 54 crystals with direct gaps over 1.2 eV, it missed the refractive index measured below the gap by 3% on average, while Abbe numbers were about a quarter too high, and absorption near the edge was often only half the measured."}, "notes": ["The onsets rest on HSE06's gap, which is too narrow in such halides, and leave out excitons, which lower a real edge and so take back part of that error. In our tests on five, that gap lay from 1.5 eV under the measured edge of absorption to 0.3 above it.", "The remaining notes are on the crystal's structure and ground state.", "r²SCAN puts Cu's and Ag's filled d levels too high, so such a compound's gap is typically 1 to 2 eV too narrow, and can close."], "caution": "Some of these results are doubtful; see the notes after them.", "values": {"refractive_index_at_long_wavelengths": 1.59, "electronic_permittivity": 2.53, "refractive_index_at_589_nm": 1.6, "refractive_index_at_589_nm_by_polarisation": {"along a": 1.6, "along b": 1.61, "along c": 1.6}, "birefringence_at_long_wavelengths": 0.007, "birefringence_at_589_nm": 0.008, "abbe_number": 67, "onset_of_direct_absorption_at_1_per_μm_eV": 5.68, "onset_above_band_gap_eV": 1.16, "onset_of_direct_absorption_at_10_per_μm_eV": 6.44, "direct_absorption_at_589_nm_per_μm": 0, "efficiency_of_an_ideal_solar_cell_0.5_μm_thick_by_direct_absorption_percent": 0.0}, "structure": {"cell": {"a": 3.716, "b": 5.876, "c": 7.596}, "sites": [["Ag", "2q", 0, 0, 0.2355], ["Ca", "1f", 0.5, 0.5, 0], ["Hf", "1h", 0.5, 0.5, 0.5], ["F", "2m", 0, 0.2725, 0], ["F", "2n", 0, 0.3044, 0.5], ["F", "4v", 0.5, 0.2898, 0.2826]], "relaxed_in": "r²SCAN", "starting_structure": "a calculated one from the Alexandria database"}, "ground_state": {"method": "r²SCAN", "program": "our DFT code", "energy_above_hull_meV_per_atom": 66, "magnetic_order": "none"}, "repeats": [{"of": "an absorption spectrum", "report": ["Optical spectrum by independent particles, in VASP with r²SCAN, on the structure that r²SCAN relaxed in our DFT code, without excitons, local fields, phonons or spin–orbit coupling. It takes from our DFT code what the highest bands add to ε₁. VASP's own direct gap at our DFT code's k-point is 3.01 eV, against 3.01 in our DFT code. VASP's spectrum is moved to the first run's gaps in HSE06, which weren't repeated here.", "It gives: Kane energy of the transition across the least direct gap, 0.00 eV; photon energy at which absorption reaches 1 per μm, 5.68 eV; height of the onset of absorption above the band gap, 1.16 eV; absorption coefficient at 589 nm, 0.00 per μm; spread of the onset of absorption between polarisations, 0.45 eV; refractive index at 589 nm, 1.61; birefringence at 589 nm, 0.012; electronic permittivity by independent particles, 2.54; Abbe number, 66.7; long-wave birefringence by independent particles, 0.010; limiting solar efficiency of a film 500 nm thick, 0.0%."]}], "notes_on_the_results": {"notes": ["Every transition is moved up by 1.57 eV, which makes the least direct gap 4.59 eV, as in HSE06. The band gap in HSE06 is 4.52 eV, and without phonons nothing is absorbed between the two.", "The transition across r²SCAN's least direct gap, at Γ, is forbidden or nearly so: its Kane energy 2|p|²/m is under 0.01 eV. The first transition at that point whose mean Kane energy is 1 eV or more lies 2.97 eV higher.", "Direct absorption that is under 1 per μm, but can still matter in a thick piece, begins at the least direct gap of 4.59 eV.", "Some polarisation reaches 1 per μm at 5.36 eV, and at 5.82 eV all of them do, a spread of 0.46 eV. By axis, it is first reached at 5.82 eV along a, 5.36 eV along b and 5.81 eV along c.", "Up to 12 eV, the mean ε₂, smoothed by 0.1 eV, has peaks of 0.61 at 6.5 eV and 2.4 at 10.9 eV.", "Spin–orbit coupling, which is left out, narrows the least direct gap by 0.09 eV, and may move the onsets by as much."]}, "run_times": {"this_property": ["Our DFT code, HSE06 single point with band energies (12 atoms, 72 k-points, bands at 4 k-points): 19 s on 16 vCPUs (AMD EPYC).", "Our DFT code, r²SCAN single point with independent-particle optics (12 atoms, 96 k-points, 48-point k-mesh for the optics, 112 bands, k·p interpolation between the k-points): 43 s on 4 vCPUs (AMD EPYC).", "Our DFT code, r²SCAN single point with independent-particle optics (12 atoms, 96 k-points, 1 k-point for the optics, 30 empty bands): 15 s on 4 vCPUs (AMD EPYC).", "Together these used 8.9 vCPU-minutes."]}}